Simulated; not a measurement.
{"formula": "K6Ge2O7", "space_group": "P2_1/c", "property": "Pockels effect", "method": {"name": "the symmetry of the structure as r²SCAN relaxed it, within 0.03 Å", "program": "dft", "known_error": "It is exact for that structure, but the relaxation can lose a weak distortion, and can't find one that the starting structure's symmetry forbids."}, "notes": ["The remaining notes are on the crystal's structure and ground state.", "The gap in r²SCAN is typically 20 to 30% too narrow, by our tests."], "values": {"largest_r_pm_per_V": 0.0, "largest_n3r_pm_per_V": 0.0, "largest_n3r_over_the_permittivity_along_the_field_pm_per_V": 0.0}, "structure": {"cell": {"a": 6.528, "b": 9.082, "c": 11.119, "beta": 124.14}, "sites": [["K", "4e", 0.0964, 0.2107, 0.2201], ["K", "4e", 0.2932, 0.5266, 0.0442], ["K", "4e", 0.4539, 0.1494, 0.0761], ["Ge", "4e", 0.1852, 0.6426, 0.6315], ["O", "2a", 0, 0, 0], ["O", "4e", 0.0098, 0.2037, 0.4353], ["O", "4e", 0.2511, 0.5872, 0.8], ["O", "4e", 0.4508, 0.6632, 0.6301]], "relaxed_in": "r²SCAN", "starting_structure": "a calculated one from the Materials Project"}, "ground_state": {"method": "r²SCAN", "program": "dft", "energy_above_hull_meV_per_atom": 0, "magnetic_order": "none"}, "notes_on_the_results": {"notes": ["It is zero, since the crystal has an inversion centre.", "The remaining notes are on the crystal's structure and ground state.", "The crystal's relaxation began in space group Pc with 30 atoms in the primitive cell, and ended within 0.03 Å of the higher symmetry of space group P2_1/c."]}}